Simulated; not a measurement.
{"formula": "Fe5Ir7", "space_group": "Cmmm", "property": "magnetic ground state among collinear orders", "method": {"name": "r²SCAN", "program": "dft", "known_error": "On metals of V to Ni other than oxides and halides in our tests, it told rightly whether a magnet has a net moment or is an antiferromagnet in 82 of 96, made strong magnets' net moments 14% too large on average, and gave moments to 13 of 22 that have no magnetic order. Its competing phases and elements may have used any of our builds. Put on one zero, their energies agreed within 0.13 meV per atom in nine of ten, but about one magnetic run in fifty ended in another state."}, "notes": ["The moments are spins alone, and a site's is that within a sphere whose radius is about 0.4 of its atom's shortest bond.", "A label such as Fe1 counts that element's sites, in the structure's order.", "The values with spin–orbit coupling rest on a further run, with no atom moved and the spins started along c. All the others leave it out.", "The polarisation is averaged over about 0.1 eV.", "Moments that are too large can reverse the polarisation's sign, as they do in iron.", "r²SCAN puts the magnetic metals Cr, Fe and Co too low in energy beside many of their compounds, so one that has been made can seem unstable, most of all where that element is among its competing phases.", "In our tests r²SCAN made most magnetic metals' net moments too large, a few by over half. A weak moment can be several times too large, and even a large one may not be real."], "caution": "Some of these results are doubtful; see the notes after them.", "values": {"magnetic_order": "ferrimagnetic", "kind_of_order_is_decided_in_this_method": true, "net_moment_μB_per_formula_unit": 2.18, "magnetisation_T": 0.16, "site_moments_μB": {"Fe1": 3.06, "Fe2": 2.96, "Fe3": -3.06, "Ir1": 0.4, "Ir2": -0.14, "Ir3": -0.15}, "spin_polarisation_at_fermi_level_percent": 8, "with_spin_orbit": {"sizes_of_spin_moments_μB": {"Fe": {"from": 2.95, "to": 3.05}, "Ir": {"from": 0.13, "to": 0.35}}, "net_spin_moment_μB_per_formula_unit": 2.19}, "without_it_on_the_same_k_points": {"sizes_of_spin_moments_μB": {"Fe": {"from": 2.96, "to": 3.07}, "Ir": {"from": 0.15, "to": 0.39}}, "net_spin_moment_μB_per_formula_unit": 2.15}, "list_of_orders": [{"order": "the ground state's order (spins opposed in all of the Fe2–Fe3 pairs at 2.66 Å, all of the Fe1–Fe3 pairs at 2.68 Å and none of the Fe2–Fe2 pairs at 2.69 Å)", "energy_meV_per_magnetic_atom": -50}, {"order": "spins opposed in all of the Fe2–Fe3 pairs at 2.66 Å, none of the Fe1–Fe3 pairs at 2.68 Å and none of the Fe2–Fe2 pairs at 2.69 Å", "energy_meV_per_magnetic_atom": -18.6}, {"order": "spins opposed in half of the Fe2–Fe3 pairs at 2.66 Å, all of the Fe1–Fe3 pairs at 2.68 Å and half of the Fe2–Fe2 pairs at 2.69 Å", "energy_meV_per_magnetic_atom": -7.0}, {"order": "parallel spins", "energy_meV_per_magnetic_atom": 0}]}, "structure": {"cell": {"a": 5.392, "b": 15.93, "c": 3.744}, "sites": [["Fe", "2a", 0, 0, 0], ["Fe", "4f", 0.25, 0.25, 0.5], ["Fe", "4i", 0, 0.1659, 0], ["Ir", "2b", 0.5, 0, 0], ["Ir", "4i", 0, 0.3269, 0], ["Ir", "8q", 0.2461, 0.0867, 0.5]], "relaxed_in": "r²SCAN", "starting_structure": "a calculated one from the Alexandria database"}, "ground_state": {"method": "r²SCAN", "program": "dft", "energy_above_hull_meV_per_atom": 112}, "notes_on_the_results": {"notes": ["By their coarse meshes of k-points, the list's energies can be several meV off.", "Spins are opposed in all of the Fe1–Fe3 pairs at 2.64 Å and in all of the Fe2–Fe3 pairs at 2.67 Å.", "This is the lowest state found from 22 collinear starts. The list's distances and energies, per Fe, are from rougher runs with fewer k-points, on the structure relaxed from parallel spins. With the two compared states relaxed and with the full k-points, this state lies 64 meV per Fe below parallel spins. The list leaves out further states, from +5.3 up."]}}